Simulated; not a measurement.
{"formula": "Mn2AlB2", "space_group": "Cmmm", "property": "phonon-limited electrical resistivity", "method": {"name": "An attempt at harmonic phonons and their coupling to each spin's electrons by linear response in PBEsol, without spin–orbit coupling, and then at the Boltzmann equation with the spins held as they came out, whose result our own script scales to the converged plasma energies", "program": "dft"}, "notes": ["Magnons and disorder of the spins are left out. They add to the resistivity and mix the two spins' currents, the more so the nearer the ordering temperature is, which isn't calculated here.", "These numbers are for spins that are held in order, which can itself make directions differ. If the real crystal orders only below 300 K, or not at all, then at 300 K its current isn't polarised, and any disordered moments may scatter more than the phonons do.", "It's in PBEsol since the DFT code's linear response in r²SCAN doesn't take magnets.", "The remaining notes are on the crystal's structure and ground state.", "r²SCAN can give a metal moments that are too large, or that the real one lacks, and can choose the wrong order."], "caution": "Some of these results are doubtful; see the notes after them.", "structure": {"cell": {"a": 2.965, "b": 11.079, "c": 2.921}, "sites": [["Mn", "4i", 0, 0.1442, 0], ["Al", "2c", 0.5, 0, 0.5], ["B", "4j", 0, 0.2924, 0.5]], "relaxed_in": "r²SCAN", "starting_structure": "a measured one from the Crystallography Open Database"}, "values": {"resistivity_300K_microohm_cm": null}, "measured": ["The measured Néel temperature is 313 K, by magnetisation, resistance and NMR, on single crystals (Lamichhane et al., arXiv:1903.00630, 2019)."], "ground_state": {"method": "r²SCAN", "program": "dft", "energy_above_hull_meV_per_atom": 0, "magnetic_order": "antiferromagnetic"}, "notes_on_the_results": {"notes": ["No value is given. PBEsol loses or turns 74% of its moments, so the response would be of another state than the ground state's. Either state may be the real one.", "The run's numbers follow all the same. They may be far off.", "The DFT code relaxed the crystal again in PBEsol, starting from the ground state's magnetic order, where its volume is 7.6% smaller and its cell's proportions change by 4%. The moments within its atoms' spheres are 74% smaller than the ground state's. Linear response gave its harmonic phonons and their coupling to each spin's electrons, on a mesh that stands for a supercell 11 Å wide.", "With the spins held as they came out, the Boltzmann equation gives a perfect crystal 123 μΩ cm from phonons at 300 K, as the inverse of its mean conductivity. It is 122 along a, 175 along b and 94.7 along c. The mean free path, weighted by the current, is 2.39 nm. That is so short that a real crystal's resistivity would begin to saturate.", "Carriers, in PBEsol: those of each spin have a plasma energy of 1.68 eV and 0.22 states per eV per atom, with λ = 0.82 and λ_tr = 0.76. λ_tr counts each collision by how much it turns the current.", "The two spins conduct alike along every direction, so the current isn't polarised.", "By Drude's formula, the resistivity is scaled from the plasma energies on the Fermi surface's mesh to the converged ones. On half as many points along each axis of that mesh, it differs by up to 1%. For any spin that carries much of the current, the full mesh's density of states is within 3% of the converged one. The phonons' own mesh wasn't refined. The phonons were calculated directly at only some of the wavevectors that would double the magnetic cell, so an instability there could be missed. They are only interpolated at q = (0, 0, 0.25), q = (0, 1, 0.25), q = (0.5, 0.5, 0), q = (0.5, 0.5, 0.25) and q = (0.5, 1.5, 0) in the reciprocal axes of the cell that is given."], "on_the_method": {"known_error": "It leaves out magnons and disorder of the spins, and in our tests it gave 0.24 to 0.79 times the measured resistivities of seven magnets that are ordered at 300 K, and Fe's current a polarisation of 21%, against 77% measured in a film (arXiv:2412.20531). Those runs had passed the checks that this one failed."}}, "run_times": {"this_property": ["PBEsol single point (10 atoms, 120 k-points, spin-polarised): 3 s on 4 vCPUs (AMD EPYC).", "PBEsol single point (10 atoms, 1,120 k-points, spin-polarised): 7 s on 16 vCPUs (AMD EPYC).", "PBEsol relaxation (10 atoms, 400 k-points, spin-polarised, 9 steps): 10 s on 16 vCPUs (AMD EPYC).", "PBEsol DFPT electron–phonon coupling with its ground state and Boltzmann resistivity (10 atoms, 540 k-points, 20-point q-mesh, 10,240-point fine k- and q-mesh, spin-polarised): 65 min on 60 vCPUs (Intel Xeon).", "Together these used 65 vCPU-hours."]}}